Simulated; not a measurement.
{"formula": "Ca2PtSi3", "space_group": "P6/mmm", "property": "relaxed structure and formation energy", "method": {"name": "r²SCAN", "program": "our DFT code", "known_error": "On alloys and other crystals with few anions or none in our tests, it missed measured formation enthalpies by 0.05 eV per atom and volumes by 1.5% on average. Its competing phases and elements may have used any of our builds. Put on one zero, their energies agreed within 0.13 meV per atom in nine of ten, but about one magnetic run in fifty ended in another state."}, "notes": ["A learned potential took the relaxation's first steps, and DFT finished it. No distortion of lower symmetry was looked for, except any that an order of spins or orbitals brings, so the crystal may be unstable against one.", "The values with spin–orbit coupling rest on a further run, with no atom moved. All the others leave it out.", "The hull is built from a list of measured and predicted phases of these elements, in the same method. Most of those were relaxed by a learned potential and then loosely by DFT, which in a few left the potential's cell as it was.", "In our tests the cohesive energies of 22 transition metals missed by 0.4 eV per atom on average, and a compound carries its elements' errors in proportion.", "The states at the Fermi level are averaged over about 0.1 eV.", "A label such as Ca1 counts that element's sites, in the structure's order.", "The formation energy is relative to fcc Ca, fcc Pt and diamond Si."], "structure": {"cell": {"a": 8.18, "c": 4.263}, "sites": [["Ca", "1a", 0, 0, 0], ["Ca", "3f", 0.5, 0, 0], ["Pt", "2d", "1/3", "2/3", 0.5], ["Si", "6m", 0.1662, 0.3324, 0.5]], "relaxed_in": "r²SCAN", "before_relaxation": {"source": "a guess, made by putting other elements into another crystal's structure, and relaxing or resizing it with learned potentials", "space_group": "P6/mmm", "cell": {"a": 8.177, "c": 4.273}, "sites": [["Ca", "1a", 0, 0, 0], ["Ca", "3f", 0.5, 0, 0], ["Pt", "2d", "1/3", "2/3", 0.5], ["Si", "6m", 0.1656, 0.3312, 0.5]]}}, "values": {"formation_energy_eV_per_atom": -0.848, "energy_above_hull_meV_per_atom": 0, "cohesive_energy_eV_per_atom": 4.82, "band_gap_eV": 0.0, "states_at_fermi_level_per_eV_per_atom": 0.25, "unenhanced_sommerfeld_coefficient_mJ_per_K2_per_mol_of_atoms": 0.6, "density_g_per_cm3": 4.83, "volume_Å3_per_atom": 20.58, "magnetic_order": "none", "formation_energy_with_spin_orbit_eV_per_atom": -0.841, "band_gap_with_spin_orbit_eV": 0.0, "states_at_fermi_level_with_spin_orbit_per_eV_per_atom": 0.26, "dimensions_of_bonding": 3, "is_polar": false, "nearest_neighbours_Å": {"Si–Si": 2.35, "Pt–Si": 2.37, "Ca–Pt": 3.18, "Ca–Si": 3.18}, "neighbours": {"Ca1": "12 Si at 3.18 Å", "Ca2": "4 Pt at 3.18 Å and 8 Si at 3.18 Å", "Pt": "3 Si at 2.37 Å and 6 Ca at 3.18 Å", "Si": "2 Si at 2.35 Å, 1 Pt at 2.37 Å and 6 Ca at 3.18 Å"}, "lowest_mixture_of_other_formulas": [{"formula": "Ca3Pt2Si4", "space_group": "C2/m", "share_of_atoms": 0.5, "formation_energy_eV_per_atom": -0.912, "structure_is_from": "Alexandria"}, {"formula": "Ca3PtSi5", "space_group": "P-62m", "share_of_atoms": 0.5, "formation_energy_eV_per_atom": -0.715, "structure_is_from": "our own calculations"}], "energy_above_that_mixture_meV_per_atom": -35}, "notes_on_the_results": {"notes": ["An estimate puts this formula's other structure higher. It rests on a stored DFT result in VASP's r²SCAN, shifted by a fit to the scale of our DFT code's r²SCAN. Only the shift depends on a structure that a learned potential relaxed. The nearest is in space group Fmmm, and is estimated to lie about 5 meV per atom higher.", "The relaxed crystal is itself among the listed phases, one built by analogy with a form of Ca₂PtGe₃.", "No moments survive from a start with parallel spins.", "Its electrons could fill whole bands, but these overlap the next by at least 1.83 eV."]}, "run_times": {"relaxation_and_ground_state": ["The learned potential PET-MAD, first guess at the structure, which DFT may not use (12 atoms): 11 s on 4 vCPUs (AMD EPYC).", "Our DFT code, r²SCAN single point, 4 runs (12 atoms): from 11 s (200 k-points, light settings) to 23 s (432 k-points) on 4 vCPUs (AMD EPYC), summing to 69 s.", "Our DFT code, r²SCAN relaxation, 2 runs (12 atoms): 11 s (225 k-points, 5 steps) and 11 s (432 k-points, 4 steps) on 16 vCPUs (AMD EPYC).", "Our DFT code, r²SCAN single point with band energies (12 atoms, 225 k-points, bands at 98 k-points): 12 s on 16 vCPUs (AMD EPYC).", "Our DFT code, r²SCAN single point with density of states (12 atoms, 112 k-points, 896-point k-mesh for the density of states): 16 s on 4 vCPUs (AMD EPYC).", "Our DFT code, r²SCAN+SOC single point with density of states (12 atoms, 112 k-points, 896-point k-mesh for the density of states): 24 s on 16 vCPUs (AMD EPYC).", "Together these used 22 vCPU-minutes."]}}